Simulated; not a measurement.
{"formula": "Ti3Nb2Sn", "space_group": "Cmmm", "property": "Bader charges", "method": {"name": "r²SCAN, with Bader's analysis of the density", "program": "our DFT code", "known_error": "In our tests on over 100 crystals, our DFT code's and VASP's mean charges of an element differed by 0.01 e in the median, and by about 0.3 e at most, in perchlorates, where our DFT code's match a calculation with all the electrons."}, "notes": ["A Bader charge is not an oxidation state: in a salt it's usually smaller, and in an alloy it also counts how the atoms share the space.", "Our own script averages the atoms' charges, and gives any maximum of the density on a bond between two like atoms of a non-metal or metalloid to those atoms.", "Electrons between the atoms, as in an electride, count as an atom's unless the density has a maximum there.", "The values leave out spin–orbit coupling."], "structure": {"cell": {"a": 4.629, "b": 13.439, "c": 3.435}, "sites": [["Ti", "2a", 0, 0, 0], ["Ti", "4i", 0, 0.3207, 0], ["Nb", "4j", 0, 0.1611, 0.5], ["Sn", "2c", 0.5, 0, 0.5]], "relaxed_in": "r²SCAN", "starting_structure": "a calculated one from the Alexandria database"}, "values": {"mean_charges_e": {"Ti": 0.85, "Nb": -0.63, "Sn": -1.29}, "mean_basin_volumes_Å3": {"Ti": 12.5, "Nb": 21.8, "Sn": 25.9}}, "ground_state": {"method": "r²SCAN", "program": "our DFT code", "energy_above_hull_meV_per_atom": 40, "magnetic_order": "none"}, "run_times": {"this_property": ["Our DFT code, r²SCAN single point with Bader charges (6 atoms, 864 k-points): 30 s on 4 vCPUs (AMD EPYC)."]}}